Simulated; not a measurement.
{"subject": "Diffusion of one N adatom on Ag(111)", "series": ["Adatoms on Ag(111), in which the adatom changes", "N adatoms on metals' close-packed faces, in which the substrate's metal changes"], "substrate": "The cell has Ag₆₄ and one adatom, in 11.53 × 11.53 Å at 60°, and is 22.6 Å high. It was cut from the fcc crystal (a = 4.077 Å in r²SCAN+rVV10), with close-packed rows along x, and its lowest 32 atoms are held. The clean slab was relaxed in each semilocal method, also from one random shake, which found nothing lower by over 0.02 eV. No other reconstruction was tried, whatever the real face does.", "method": {"r²SCAN+rVV10": "Plane-wave PAW in the DFT code, with a cutoff of 510 eV (the middle of a smooth one), 3 × 3 k-points centred on Γ, Gaussian smearing of 0.15 eV extrapolated to zero, and a dipole correction. Spin is collinear, with a free moment. Each site and saddle is converged to 0.03 eV/Å on DFT's own forces, and each saddle's DFT curvature along its path is negative or nearly zero, unless a doubt says otherwise. Forces had an SCF tolerance of 1e-6 eV an atom, which is looser than the default. Each energy had the default, and the program's search for lower electronic states.", "PBEsol": "Converged in the same way at its own lattice constant (-0.6%), with a cutoff of 510 eV. Its points began at r²SCAN+rVV10's, and it had no search of its own for other sites or paths.", "RPBE": "Converged in the same way at its own lattice constant (+3.3%), with a cutoff of 510 eV. Its points began at r²SCAN+rVV10's, and it had no search of its own for other sites or paths.", "search": "The learned potential PET-MAD-S v1.6.0, corrected to this case's 12 r²SCAN+rVV10 points, proposed the structures. From 6 unlike places it found 2 sites and traced 2 paths between sites. Exchange with the surface's atoms isn't covered. Every energy here is DFT's, but which sites a saddle joins, and the stability of each point in other directions, rest on that corrected potential.", "left_out": "The energies have no zero-point or thermal part, and no spin–orbit coupling. The cell is neutral, and the surface has no defects but those named."}, "known_errors": ["Against 87 measured barriers on flat faces, mostly of metals, r²SCAN+rVV10's median error is 26% (0.08 eV), more often too high than too low, which misses our mark of 20%. Between cases that share an adatom or a substrate and differ by over 0.1 eV, it has the right order in 169 of 186 pairs, with a mean error of 47% of the mean difference. The measurements have errors too, and those of different laboratories sometimes differ severalfold. On the 67 that all three have, the median errors are 25% in r²SCAN+rVV10, 26% in PBEsol and 19% in RPBE.", "Against 26 measured adsorption energies of metal atoms, nearly all on metals, r²SCAN+rVV10's median error is 26% (0.53 eV; always guessing the measured median gives 15%), and it binds too strongly in 21. That misses our mark of 10%.", "A harder search from other starts, begun on another potential, was made for 24 random cases of this sort. It changed none of 31 barriers by over 0.03 eV, and 2 more had a value in only one of the searches. Rearranged structures are only met by chance, and it met one over 0.1 eV below the usual search's lowest in 1 of those cases. In one its lowest site was 1.6 eV (20%) higher.", "In 15 random cases on flat metals, two more layers with a finer k-mesh and more vacuum changed barriers by a mean of 0.01 eV (2% of their mean size) and at most 0.03 eV, and adsorption energies by a mean of 0.04 eV (1% or less of their mean size) and at most 0.14 eV. In 1 case the larger cell gave no barrier. In one more the two cells' lowest sites were unlike structures, 2.8 eV apart.", "In 11 random cases on flat metals, a wider cell changed barriers by a mean of 0.01 eV (3% of their mean size) and at most 0.07 eV, and adsorption energies by a mean of 0.04 eV (1% of their mean size) and at most 0.11 eV. In one more the two cells' lowest sites were unlike structures, 1.1 eV apart."], "meanings": "An adsorption energy is from the clean slab and the free atom, and is negative where the atom binds. A barrier for hopping is the highest saddle on the lowest route that was found from the adatom's lowest site to a copy of it, less that site's energy. A structure counts as rearranged, and not as a site, if an atom of the slab has left its place, or if the adatom lies over 2 Å below where it would touch the slab from above (by covalent radii).", "energies_eV": {"barrier for hopping, in the easiest direction": {"r²SCAN+rVV10": 0.281, "PBEsol": 0.342, "RPBE": 0.286}, "adsorption energy": {"r²SCAN+rVV10": -1.705, "PBEsol": -2.56, "RPBE": -1.72}}, "agreement_between_methods": ["The barrier for hopping spans 0.061 eV among these 3 methods, or 20% of their mean size.", "The adsorption energy spans 0.855 eV among these 3 methods, or 43% of their mean size.", "They agree on the sign of each energy that more than one of them gives."], "rates_per_second": {"about": "At 25, 100, 250 and 400 °C, for crossing one copy of that saddle from the site that its barrier counts from, by transition-state theory with no tunnelling or recrossing. Every method takes r²SCAN+rVV10's prefactors, which treat the adatom alone, on a held slab, as a quantum harmonic oscillator. The prefactors haven't been checked against measurements, and an error of 0.1 eV in a barrier changes a rate 49-fold at 25 °C and 5.6-fold at 400 °C.", "hopping, in the easiest direction": {"prefactor": "9.7e12, 9.5e12, 9.4e12, 9.3e12 (from vibrations of 11.3, 11.3 and 11.7 THz at the site, and 10.8 and 15.0 THz across the saddle)", "r²SCAN+rVV10": "1.7e8, 1.5e9, 1.8e10, 7.3e10", "PBEsol": "1.6e7, 2.3e8, 4.8e9, 2.6e10", "RPBE": "1.4e8, 1.3e9, 1.6e10, 6.7e10", "fastest_over_slowest": "11, 6.7, 3.9, 2.9"}}, "routes_in_r²SCAN+rVV10": {"barrier for hopping, in the easiest direction": "Routes of this height span the whole plane. On the corrected potential one of them has 2 moves, of 1.7 and 1.7 Å, and advances by (2.9, 0.0) Å."}, "sites_and_saddles_in_r²SCAN+rVV10": {"lowest site": {"place": "an fcc hollow (above no atom of the second layer)", "nearest_neighbours_A": "3 Ag at 2.07", "height_over_the_clean_slab's_outermost_atom_A": 1.15, "most_displaced_atom_of_the_slab": "Ag, by 0.11 Å", "adatom's_Bader_charge_e": -0.82, "adatom's_Hirshfeld_moment_muB": 0.35, "cell's_moment_muB": 0.41, "change_in_the_work_function_eV": 0.24, "atoms_around_the_adatom_A": "N 0.00 0.00 0.00; Ag 1.52 -0.88 -1.10; Ag 0.00 1.76 -1.10; Ag -1.52 -0.88 -1.10; Ag 2.90 1.67 -1.16; Ag 0.00 -3.35 -1.16; Ag -2.90 1.67 -1.16; Ag 0.00 -1.66 -3.47; Ag 1.43 0.83 -3.47; Ag -1.43 0.83 -3.47"}, "saddle of the hop": {"energy_over_the_lowest_site_eV": 0.281, "place": "a bridge", "nearest_neighbours_A": "2 Ag at 2.04, 1 Ag at 2.41", "height_over_the_clean_slab's_outermost_atom_A": 1.08, "most_displaced_atom_of_the_slab": "Ag, by 0.28 Å", "adatom's_Bader_charge_e": -0.83, "adatom's_Hirshfeld_moment_muB": 0.55, "cell's_moment_muB": 0.7, "change_in_the_work_function_eV": 0.18, "adatom's_rough_share_of_the_motion_along_the_path": 0.87, "atoms_around_the_adatom_A": "N 0.00 0.00 0.00; Ag 1.72 0.09 -1.09; Ag -1.72 0.09 -1.09; Ag 0.00 -2.23 -0.93; Ag 0.00 2.41 -0.97; Ag 0.00 -0.72 -3.40; Ag -2.94 -2.45 -1.11; Ag 2.94 -2.45 -1.11; Ag -2.93 2.63 -1.10; Ag 2.93 2.63 -1.10; Ag -1.44 1.75 -3.41; Ag 1.44 1.75 -3.41"}, "other site 1": {"energy_over_the_lowest_site_eV": 0.128, "place": "an hcp hollow (above an atom of the second layer)", "nearest_neighbours_A": "3 Ag at 2.08", "height_over_the_clean_slab's_outermost_atom_A": 1.17, "most_displaced_atom_of_the_slab": "Ag, by 0.13 Å", "adatom's_Bader_charge_e": -0.81, "adatom's_Hirshfeld_moment_muB": 0.48, "cell's_moment_muB": 0.62, "change_in_the_work_function_eV": 0.23, "atoms_around_the_adatom_A": "N 0.00 0.00 0.00; Ag 1.53 0.88 -1.09; Ag -1.53 0.88 -1.09; Ag 0.00 -1.77 -1.09; Ag 0.00 0.00 -3.48; Ag -2.90 -1.68 -1.18; Ag 0.00 3.35 -1.18; Ag 2.90 -1.68 -1.18"}}, "clean_surface": {"work_function_eV": {"r²SCAN+rVV10": 4.53, "PBEsol": 4.61, "RPBE": 4.25}, "top_layer's_d_band_centre_from_the_Fermi_level_eV": {"r²SCAN+rVV10": {"Ag": -4.45}}}, "free_atom": {"moment_muB": {"r²SCAN+rVV10": 3.0, "PBEsol": 3.0, "RPBE": 3.0}}, "run_times": ["r²SCAN+rVV10 relaxation of a bulk metal in the DFT code (1 atoms): 8 s on 8 vCPUs (AMD EPYC).", "r²SCAN+rVV10 relaxation of a clean slab (64 atoms): 305 s on 16 vCPUs (AMD EPYC).", "search for sites and paths on the learned potential PET-MAD-S v1.6.0 (65 atoms): 155 s on 8 vCPUs (AMD EPYC).", "r²SCAN+rVV10 single points that steer the search in the DFT code, 2 runs (65 atoms): 79 to 121 s each on 16 vCPUs (AMD EPYC, Intel Xeon).", "search for sites and paths on the learned potential PET-MAD-S v1.6.0, corrected to the DFT points so far, 3 runs (65 atoms): 130 to 200 s each on 8 vCPUs (AMD EPYC).", "r²SCAN+rVV10 points that settle a minimum, and its search for lower states, in the DFT code, 2 runs (65 atoms): 768 to 801 s each on 16 vCPUs (AMD EPYC, Intel Xeon).", "r²SCAN+rVV10 points that settle a saddle, and its search for lower states, in the DFT code (65 atoms): 1,555 s on 16 vCPUs (Intel Xeon).", "r²SCAN+rVV10 single point of a clean slab, with the search for lower states, in the DFT code (64 atoms): 326 s on 16 vCPUs (AMD EPYC).", "r²SCAN+rVV10 states of a free atom in the DFT code (1 atoms): 41 s on 8 vCPUs (AMD EPYC).", "r²SCAN+rVV10 single points for the adatom's vibrations in the DFT code, 2 runs (65 atoms): 831 to 870 s each on 16 vCPUs (Intel Xeon).", "PBEsol relaxation of a bulk metal in the DFT code (1 atoms): 8 s on 8 vCPUs (AMD EPYC).", "PBEsol relaxation of a clean slab, 2 runs (64 atoms): 17 to 150 s each on 16 vCPUs (AMD EPYC).", "PBEsol single point of a clean slab, with the search for lower states, in the DFT code (64 atoms): 248 s on 16 vCPUs (AMD EPYC).", "PBEsol states of a free atom in the DFT code (1 atoms): 15 s on 8 vCPUs (AMD EPYC).", "PBEsol points that settle a minimum, and its search for lower states, in the DFT code, 2 runs (65 atoms): 439 to 584 s each on 16 vCPUs (Intel Xeon 6975P-C).", "PBEsol points that settle a saddle, and its search for lower states, in the DFT code (65 atoms): 1,352 s on 16 vCPUs (Intel Xeon Platinum 8488C).", "RPBE relaxation of a bulk metal in the DFT code (1 atoms): 8 s on 8 vCPUs (AMD EPYC).", "RPBE relaxation of a clean slab, 2 runs (64 atoms): 17 to 169 s each on 16 vCPUs (AMD EPYC).", "RPBE single point of a clean slab, with the search for lower states, in the DFT code (64 atoms): 499 s on 16 vCPUs (AMD EPYC).", "RPBE states of a free atom in the DFT code (1 atoms): 16 s on 8 vCPUs (AMD EPYC).", "RPBE points that settle a minimum, and its search for lower states, in the DFT code, 2 runs (65 atoms): 328 to 1,481 s each on 16 vCPUs (AMD EPYC, Intel Xeon).", "RPBE points that settle a saddle, and its search for lower states, in the DFT code (65 atoms): 2,813 s on 16 vCPUs (Intel Xeon)."]}